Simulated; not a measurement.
{"formula": "Ba3Mo2O6N2", "space_group": "R-3m", "property": "effective masses", "method": {"name": "r²SCAN without spin–orbit coupling or phonons, as the bare bands' conductivity masses, averaged over each edge's carriers at 300 K", "program": "The DFT code and BoltzTraP2 26.3.1", "known_error": "We have no test on bands as narrow as its holes', whose masses depend strongly on the functional, and whose real carriers often hop as small polarons, while in our tests the electrons' masses of 12 semiconductors were 8% off HSE06's."}, "notes": ["A carrier's mass is the harmonic mean over directions.", "The distance to the next band is the least at one k-point, among the states within 0.1 eV of the edge.", "Coordinates of k are in the reciprocal axes of the conventional cell.", "The remaining notes are on the crystal's structure and ground state.", "In a wide-gap oxide of Ti, V, Nb, Ta, Mo or W, the gap in r²SCAN is typically 0 to 15% below the measured edge of absorption, by our tests."], "caution": "The crystal's structure or ground state is in some doubt; see the notes after the results.", "values": {"electron_mass_mₑ": 1.5, "electron_masses_by_direction_mₑ": {"in the ab plane": 1.8, "along c": 1.1}, "electron_density_of_states_mass_mₑ": 3.3, "effective_density_of_conduction_states_at_300_K_per_cm3": 1.5e+20, "conduction_bottom_at": "zone-boundary point k = (0.5, 0, 0.5)", "distance_to_the_next_conduction_band_eV": 0.27, "hole_mass_mₑ": 4.8, "hole_masses_by_direction_mₑ": {"in the ab plane": 8.6, "along c": 2.6}, "hole_density_of_states_mass_mₑ": 11, "effective_density_of_valence_states_at_300_K_per_cm3": 9.7e+20, "valence_top_at": "zone-boundary point k = (0, 0, 1.5)", "distance_to_the_next_valence_band_eV": 0.0}, "structure": {"cell": {"a": 5.99, "c": 21.422}, "sites": [["Ba", "3a", 0, 0, 0], ["Ba", "6c", 0, 0, 0.2016], ["Mo", "6c", 0, 0, 0.4068], ["O", "18h", 0.167, 0.833, 0.1017], ["N", "6c", 0, 0, 0.3263]], "relaxed_in": "r²SCAN", "starting_structure": "a calculated one from the Materials Project"}, "ground_state": {"method": "r²SCAN", "program": "dft", "energy_above_hull_meV_per_atom": 9, "magnetic_order": "none"}, "notes_on_the_results": {"notes": ["Two bands meet at the valence top.", "The remaining notes are on the crystal's structure and ground state.", "The crystal lies 9 meV per atom above another structure of this formula, one from our own calculations in space group C2."]}, "run_times": {"this_property": ["r²SCAN single point with band energies (13 atoms, 50 k-points, bands at 32 k-points): 12 s on 4 vCPUs (AMD EPYC).", "r²SCAN single point with band energies, 4 runs (13 atoms, 50 k-points): from 15 s (bands at 216 k-points) to 21 s (bands at 320 k-points) on 16 vCPUs (AMD EPYC), summing to 73 s.", "BoltzTraP2, band interpolation and Boltzmann transport (13 atoms, 7 bands, 437 irreducible k-points): 5 s on 4 vCPUs (Intel Xeon).", "Together these used 21 vCPU-minutes."]}}